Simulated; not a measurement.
{"formula": "TiV3O8", "space_group": "Cc", "property": "relaxed structure and formation energy", "method": {"name": "r²SCAN+U (U = 1.4 eV on Ti and 1 eV on V)", "program": "dft", "known_error": "On oxides and halides with a U in our tests, it missed measured formation enthalpies by 0.03 eV per atom and volumes by 1% on average. Its competing phases and elements may have used one too. Put on one zero, their energies agreed within 0.13 meV per atom in nine of ten, but about one magnetic run in fifty ended in another state."}, "notes": ["A learned potential took the relaxation's first steps, and DFT finished it. No distortion of lower symmetry was looked for, except any that an order of spins or orbitals brings, so the crystal may be unstable against one.", "The hull is built from a list of measured and predicted phases of these elements, in the same method. Most of those were relaxed by a learned potential and then loosely by DFT, which in a few left the potential's cell as it was.", "The energies of the metals with a U, and of O₂, F₂ and Cl₂, each have a shift that is fitted to measured formation enthalpies.", "A label such as V1 counts that element's sites, in the structure's order.", "The formation energy is relative to Ti's fitted energy, V's fitted energy and O₂'s fitted energy.", "In our tests on six oxides and oxyhalides of Ti or V with one d electron, the gap in r²SCAN with a U was 0.1 to 0.7 eV too narrow in three, but about 0.8 too wide in the three whose measured gaps are only 0.1 to 0.2 eV.", "r²SCAN+U can choose the wrong magnetic order, or give one to a crystal that really has none.", "A U can give moments to a compound with one d electron that really has none, as it does the metal SrVO₃, and VO₂, whose ions really pair."], "caution": "Some of these results are doubtful; see the notes after them.", "values": {"formation_energy_eV_per_atom": -2.651, "energy_above_hull_meV_per_atom": 23, "band_gap_eV": 0.39, "gap_is_direct": false, "least_direct_gap_eV": 0.86, "density_g_per_cm3": 3.92, "volume_Å3_per_atom": 11.6, "magnetic_order": "ferromagnetic", "kind_of_order_is_decided_in_this_method": true, "net_moment_μB_per_formula_unit": 3.0, "dimensions_of_bonding": 3, "is_polar": true, "nearest_neighbours_Å": {"V–O": 1.65, "Ti–O": 1.73}, "neighbours": {"Ti": "6 O at 1.73 to 2.34 Å [TiO₆ octahedron, uneven bonds, angles 76 to 104°]", "V1 and V2": "6 O at 1.72 to 2.07 Å [VO₆ octahedron, uneven bonds, angles 74 to 108°]", "V3": "6 O (1 at 1.65, 4 at 1.95 to 2.02 and 1 at 2.38 Å) [VO₆ octahedron, uneven bonds, angles 74 to 105°]", "O1": "3 V (1 at 1.76, 1 at 2.02 and 1 at 2.05 Å)", "O2": "1 Ti at 1.73 Å and 1 V at 1.88 Å (Ti–O–V 167°)", "O3": "2 V at 1.86 and 2.00 Å and 1 Ti at 1.89 Å", "O4": "3 V (1 at 1.87, 1 at 1.94 and 1 at 1.95 Å)", "O5": "2 V at 1.72 and 2.06 Å and 1 Ti at 2.14 Å", "O6": "2 V at 1.65 and 1.97 Å (166° apart)", "O7": "3 V (2 at 1.95 and 1 at 2.07 Å) and 1 Ti at 2.34 Å", "O8": "2 Ti at 1.95 and 1.96 Å and 2 V at 2.04 and 2.38 Å"}, "shortest_distances_of_other_pairs_Å": {"V–V": 2.95, "Ti–V": 3.0, "Ti–Ti": 3.71}, "lowest_mixture_of_other_formulas": [{"formula": "VO2", "space_group": "P2_1/c", "share_of_atoms": 0.75, "formation_energy_eV_per_atom": -2.465, "structure_is_from": "our own calculations"}, {"formula": "TiO2", "space_group": "I4_1/amd", "share_of_atoms": 0.25, "formation_energy_eV_per_atom": -3.301, "structure_is_from": "the Materials Project"}], "energy_above_that_mixture_meV_per_atom": 23}, "structure": {"cell": {"a": 12.207, "b": 3.712, "c": 12.876, "beta": 107.42}, "sites": [["Ti", "4a", 0, 0.005, 0], ["V", "4a", 0.0869, 0.0465, 0.2916], ["V", "4a", 0.2915, 0.0505, 0.9815], ["V", "4a", 0.3818, 0.0007, 0.2733], ["O", "4a", 0.0519, 0.4941, 0.7898], ["O", "4a", 0.0569, 0.0002, 0.14], ["O", "4a", 0.1335, 0.0014, 0.4539], ["O", "4a", 0.2467, -0.0047, 0.8243], ["O", "4a", 0.3221, 0.497, 0.4901], ["O", "4a", 0.3248, -0.0005, 0.1399], ["O", "4a", 0.4246, 0.4984, 0.8105], ["O", "4a", 0.4531, 0.0036, 0.9672]], "relaxed_in": "r²SCAN+U (U = 1.4 eV on Ti and 1 eV on V)", "before_relaxation": {"source": "a calculated one from the Alexandria database", "space_group": "Cc", "cell": {"a": 12.3, "b": 3.791, "c": 13.039, "beta": 106.81}, "sites": [["Ti", "4a", 0, 0.0039, 0], ["V", "4a", 0.0922, 0.0067, 0.2906], ["V", "4a", 0.2936, 0.0444, 0.9889], ["V", "4a", 0.3921, 0.0026, 0.2793], ["O", "4a", 0.0517, 0.4973, 0.7877], ["O", "4a", 0.0546, 0.0033, 0.1398], ["O", "4a", 0.1341, 0.0041, 0.4592], ["O", "4a", 0.2473, 0.002, 0.8283], ["O", "4a", 0.3233, 0.4968, 0.4932], ["O", "4a", 0.3248, 0.0009, 0.1448], ["O", "4a", 0.4334, 0.498, 0.8161], ["O", "4a", 0.453, 0.0024, 0.9682]]}}, "notes_on_the_results": {"notes": ["Through its 6 O, Ti shares edges with 5 V, and corners with 2 Ti (Ti–O–Ti 144°) and 2 V. Through its 6 O, V1 shares edges with 1 Ti and 3 V, and corners with 1 Ti and 3 V (V–O–V 149 to 154°). Through its 6 O, V2 shares edges with 2 Ti and 2 V, and corners with 1 Ti and 3 V (V–O–V 158 to 166°). Through its 6 O, V3 shares edges with 2 Ti and 3 V, and corners with 4 V (V–O–V 145 to 166°).", "The TiO₂ in the mixture lies 8 meV per atom below its usual form, which is in space group P4_2/mnm (COD 9001681).", "Another structure of this formula, one from the Materials Project in space group Cm, lies 3 meV per atom above the crystal, which counts as a tie, and has nearly the same volume.", "Occupations of the d shells' natural orbitals, out of 1 for each spin, with U = 1.4 eV on Ti and 1 eV on V: Ti, majority 0.29, 0.26, 0.24, 0.21, 0.15 and minority 0.28, 0.25, 0.20, 0.18, 0.14; V1, majority 0.96, 0.34, 0.30, 0.28, 0.25 and minority 0.29, 0.28, 0.19, 0.17, 0.11; V2, majority 0.95, 0.35, 0.30, 0.27, 0.23 and minority 0.30, 0.28, 0.20, 0.18, 0.10; V3, majority 0.94, 0.34, 0.32, 0.29, 0.27 and minority 0.29, 0.25, 0.22, 0.19, 0.10.", "The electrons with a U may settle in several states, and this is the lowest that a search found in this cell.", "The band gap is indirect, from the zone-boundary point k = (0.5, 0.5, 0) to Γ. Both edges of the gap belong to the majority spin. The least direct gap within one spin lies at Γ. Here k is in the reciprocal axes of the conventional cell."]}, "run_times": {"relaxation_and_ground_state": ["The learned potential PET-OMat, first guess at the structure, which DFT may not use (24 atoms): 8 s on 4 vCPUs (AMD EPYC).", "r²SCAN+U single point, 5 runs (24 atoms): from 16 s (25 k-points, spin-polarised, light settings) to 46 s (36 k-points, spin-polarised) on 4 vCPUs (AMD EPYC), summing to 2.4 min.", "r²SCAN+U single point, 26 runs (spin-polarised): from 18 s (24 atoms, 80 k-points, light settings) to 95 s (48 atoms, 72 k-points) on 16 vCPUs, summing to 18 min.", "r²SCAN+U search for the lowest filling of the orbitals, 2 runs (24 atoms, 12 k-points, spin-polarised, light settings): 20 s to 4.0 min each on 4 vCPUs (AMD EPYC).", "r²SCAN+U relaxation, 3 runs (spin-polarised): from 76 s (24 atoms, 80 k-points, 10 steps) to 86 s (48 atoms, 72 k-points, 7 steps) on 16 vCPUs (AMD EPYC), summing to 4.0 min.", "r²SCAN+U single point with band energies, 3 runs (24 atoms, 144 k-points, spin-polarised): from 34 s (bands at 15 k-points) to 80 s (bands at 156 k-points) on 16 vCPUs (AMD EPYC), summing to 2.7 min.", "Together these used 7.1 vCPU-hours."]}}